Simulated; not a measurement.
{"formula": "K2TiSi6O15", "space_group": "P-1", "property": "Seebeck coefficient against doping and temperature", "of": {"carriers": "holes"}, "method": {"name": "Boltzmann equation at a constant relaxation time, on r²SCAN's bands with spin–orbit coupling", "program": "The DFT code and BoltzTraP2 26.3.1", "known_error": "In our only tests with gaps over 1 eV in r²SCAN, on three oxides and TiCoSb, whose gaps reach 2.2 eV, it fell short of all 14 measured coefficients, typically by a third."}, "notes": ["BoltzTraP2 interpolated the bands from 76 k-points that symmetry leaves distinct, and misses further points near the edges by about 1 meV.", "Each mass is that of one parabolic band with as many holes and the same conductivity or Seebeck coefficient.", "The values without an axis are for grains of all orientations side by side. In so low a symmetry the axes are the conductivity's principal ones, which are found anew at each doping and temperature.", "While one sign of carrier conducts, the coefficient depends on how the relaxation time changes with energy, and not on its length. The second set of values has scattering in proportion to the density of states, which in doped crystals missed measurements by more, nearly always falling short, and sometimes had the wrong sign.", "The highest power factor is sought among the dopings of 10¹⁷ to 10²¹ per cm³ that give the coefficient the carriers' own sign, and leave the Fermi level within 0.5 eV of the gap.", "Doping only moves the Fermi level in the static crystal's bands, which is crude at 10²¹ per cm³. Phonon drag and polarons are left out, and whether the crystal can be so doped or so heated isn't calculated.", "The remaining notes are on the crystal's structure and ground state.", "In a wide-gap oxide of Ti, V, Nb, Ta, Mo or W, the gap in r²SCAN is typically 0 to 15% below the measured edge of absorption, by our tests."], "caution": "Some of these results are doubtful; see the notes after them.", "values": {"net_doping_per_cm3": [1e+18, 1e+19, 1e+20, 1e+21], "seebeck_coefficient_microvolt_per_K": {"300 K": [714, 516, 318, 123], "600 K": [755, 557, 358, 154], "900 K": [776, 577, 378, 176]}, "seebeck_coefficient_with_scattering_by_density_of_states_microvolt_per_K": {"300 K": [682, 484, 289, 110], "600 K": [754, 556, 358, 164], "900 K": [782, 584, 386, 186]}, "seebeck_coefficient_by_axis_microvolt_per_K": {"best conducting": {"300 K": [721, 523, 325, 130], "600 K": [759, 560, 362, 157], "900 K": [773, 574, 375, 170]}, "second": {"300 K": [700, 502, 304, 106], "600 K": [741, 543, 344, 140], "900 K": [768, 570, 371, 172]}, "third": {"300 K": [725, 527, 331, 146], "600 K": [789, 591, 392, 194], "900 K": [838, 640, 442, 242]}}, "conductivity_over_relaxation_time_1e18_per_ohm_m_s": {"300 K": [0.0055, 0.055, 0.55, 5.0], "600 K": [0.0043, 0.043, 0.42, 3.8], "900 K": [0.0034, 0.034, 0.33, 3.0]}, "conductivity_over_relaxation_time_by_axis_1e18_per_ohm_m_s": {"best conducting": {"300 K": [0.01, 0.1, 1.0, 9.6], "600 K": [0.0083, 0.083, 0.82, 7.6], "900 K": [0.0066, 0.066, 0.66, 6.0]}, "second": {"300 K": [0.0056, 0.056, 0.55, 4.6], "600 K": [0.0038, 0.038, 0.37, 3.2], "900 K": [0.0029, 0.029, 0.28, 2.5]}, "third": {"300 K": [0.00072, 0.0072, 0.071, 0.68], "600 K": [0.00065, 0.0065, 0.065, 0.63], "900 K": [0.00065, 0.0065, 0.065, 0.64]}}, "fermi_level_below_the_valence_band_top_eV": {"300 K": [-0.16, -0.1, -0.04, 0.04], "600 K": [-0.36, -0.24, -0.12, 0.01], "900 K": [-0.58, -0.4, -0.22, -0.03]}, "conductivity_mass_in_electron_masses": {"300 K": [5.1, 5.1, 5.1, 5.7], "600 K": [6.6, 6.6, 6.7, 7.4], "900 K": [8.3, 8.3, 8.4, 9.3]}, "seebeck_mass_in_electron_masses": {"300 K": [5.5, 5.5, 5.5, 4.7], "600 K": [3.8, 3.8, 3.7, 3.2], "900 K": [3.0, 3.0, 2.9, 2.6]}, "highest_power_factor_over_relaxation_time_1e10_W_per_m_K2_s": {"300 K": 8.7, "600 K": 9.6, "900 K": 9.5}, "doping_at_that_power_factor_per_cm3": {"300 K": 5e+20, "600 K": 6e+20, "900 K": 8e+20}, "seebeck_coefficient_at_that_power_factor_microvolt_per_K": {"300 K": 178, "600 K": 196, "900 K": 196}, "gap_of_these_bands_eV": 3.89}, "structure": {"cell": {"a": 6.917, "b": 7.28, "c": 7.494, "alpha": 99.28, "beta": 105.72, "gamma": 112.92}, "sites": [["K", "2i", 0.288, 0.7152, 0.8166], ["Ti", "1a", 0, 0, 0], ["Si", "2i", 0.1482, 0.8334, 0.3711], ["Si", "2i", 0.3049, 0.1899, 0.7444], ["Si", "2i", 0.3128, 0.495, 0.3124], ["O", "1h", 0.5, 0.5, 0.5], ["O", "2i", 0.116, 0.2613, 0.6453], ["O", "2i", 0.1152, 0.2685, 0.1906], ["O", "2i", 0.1724, 0.9116, 0.1888], ["O", "2i", 0.2053, 0.6394, 0.3917], ["O", "2i", 0.2644, 0.105, 0.9211], ["O", "2i", 0.3036, 0.0124, 0.5803], ["O", "2i", 0.448, 0.6067, 0.1798]], "relaxed_in": "r²SCAN", "starting_structure": "a measured one from the Crystallography Open Database"}, "ground_state": {"method": "r²SCAN", "program": "dft", "energy_above_hull_meV_per_atom": 0, "magnetic_order": "none"}, "notes_on_the_results": {"notes": ["The holes are so heavy that they may hop rather than move in bands, which the calculation assumes.", "The bands have a gap of 3.89 eV, against a gap of 3.89 eV without spin–orbit coupling.", "Within 0.3 eV of their top, the valence bands have maxima at the zone-boundary point k = (−0.5, 0.5, 0.5) (one valley) and at a point near k = (−0.35, 0.2, 0.28) (2 valleys, 0.28 eV lower). Here k is in the reciprocal axes of the conventional cell. Valleys with a barrier of under 15 meV between them count as one."]}, "run_times": {"this_property": ["r²SCAN+SOC single point with band energies, 2 runs (24 atoms, 36 k-points): 42 s (bands at 40 k-points) and 70 s (bands at 76 k-points) on 16 vCPUs (Intel Xeon).", "BoltzTraP2, band interpolation and Boltzmann transport (24 atoms, 13 bands, 76 irreducible k-points): 4 s on 4 vCPUs (AMD EPYC).", "BoltzTraP2, band interpolation and search for valleys (24 atoms, 13 bands, 76 irreducible k-points): 2 s on 4 vCPUs (AMD EPYC).", "Together these used 30 vCPU-minutes."]}}